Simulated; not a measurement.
{"formula": "KLi2CeBr6", "space_group": "R3", "property": "band gap", "method": {"name": "HSE06, without phonons or spin–orbit coupling", "program": "dft", "known_error": "We have no test on such magnets, and in our tests on 44 magnetic insulators of 3d metals HSE06 missed the measured gap by 0.7 eV on average."}, "notes": ["Coordinates of k are in the reciprocal axes of the conventional cell.", "The remaining notes are on the crystal's structure and ground state.", "r²SCAN+U can choose the wrong magnetic order, or give one to a crystal that really has none."], "caution": "The crystal's structure or ground state is in some doubt; see the notes after the results.", "values": {"band_gap_eV": 4.84, "gap_type": "direct", "valence_top_at": "zone-boundary point k = (0.5, 0, 0.5)", "conduction_bottom_at": "zone-boundary point k = (0.5, 0, 0.5)", "least_direct_gap_eV": 4.84, "sizes_of_the_largest_moments_within_atomic_spheres_μB": {"Ce": 0.99}}, "structure": {"cell": {"a": 7.338, "c": 19.649}, "sites": [["K", "3a", 0, 0, 0], ["Li", "3a", 0, 0, 0.2108], ["Li", "3a", 0, 0, 0.7172], ["Ce", "3a", 0, 0, 0.5184], ["Br", "9b", 0.0003, 0.3628, 0.4548], ["Br", "9b", 0.0827, 0.7437, 0.2848]], "relaxed_in": "r²SCAN+U (U = 1 eV on Ce)", "starting_structure": "a calculated one from the Alexandria database"}, "ground_state": {"method": "r²SCAN+U", "program": "dft", "energy_above_hull_meV_per_atom": 45, "band_gap_eV": 2.14, "magnetic_order": "ferromagnetic", "kind_of_order_is_decided_in_this_method": false}, "notes_on_the_results": {"notes": ["Both edges belong to the majority spin.", "The remaining notes are on the crystal's structure and ground state.", "The magnetic order is undecided, since the lowest states are too close to rank with confidence. The spins lie 7.3 Å or more apart and hardly couple, so they would be paramagnetic at all but the lowest temperatures."]}, "run_times": {"this_property": ["HSE06 single point with band energies (10 atoms, 3×3×3 k-mesh, bands at 6 k-points, spin-polarised): 2.6 min on 16 vCPUs (Intel Xeon)."]}}